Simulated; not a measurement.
{"formula": "C7H13BF3N", "space_group": "P2_1/m", "property": "electric field gradients and quadrupole couplings", "method": {"name": "r²SCAN+rVV10", "program": "dft", "known_error": "In our tests on 74 crystals, 83 quadrupole couplings of various elements lay typically 10% from the measured ones, and within 25% four times in five, though small ones can be far off."}, "notes": ["The gradients are for atoms at rest. Vzz is the tensor's principal value of largest size. A coupling is the size of eQVzz/h, for the isotope's tabulated quadrupole moment Q (Stone, IAEA, INDC(NDS)-0833, 2021). A site's number counts its element's sites in the structure's order.", "Our tests had no ²H, and no ¹⁴N in a molecule. Where water or a CH₃, NH₃ or NH₄ group turns, a measured coupling is an average, and can be far smaller.", "The remaining notes are on the crystal's structure and ground state.", "In a crystal of molecules, the gap in r²SCAN+rVV10 was typically 35 to 45% narrower than by G₀W₀ in our tests."], "structure": {"cell": {"a": 5.832, "b": 8.552, "c": 7.698, "beta": 95.59}, "sites": [["C", "2e", 0.0274, 0.25, 0.1166], ["C", "2e", 0.1075, 0.25, 0.3128], ["C", "2e", 0.8969, 0.25, 0.4162], ["C", "4f", 0.2482, 0.6051, 0.6334], ["C", "4f", 0.322, 0.6074, 0.8306], ["H", "2e", 0.9497, 0.25, 0.5561], ["H", "4f", 0.0856, 0.1468, 0.051], ["H", "4f", 0.1495, 0.4989, 0.6006], ["H", "4f", 0.2124, 0.1465, 0.3458], ["H", "4f", 0.2559, 0.5066, 0.8957], ["H", "4f", 0.3989, 0.6033, 0.5596], ["H", "4f", 0.5084, 0.6093, 0.8596], ["B", "2e", 0.6927, 0.25, 0.8779], ["N", "2e", 0.7693, 0.25, 0.0859], ["F", "2e", 0.4542, 0.25, 0.8539], ["F", "4f", 0.2166, 0.6159, 0.1909]], "relaxed_in": "r²SCAN+rVV10", "starting_structure": "a measured one from the Crystallography Open Database"}, "values": {"sites": {"C1": {"Vzz_1e21_V_per_m2": 3.48, "asymmetry": 0.25}, "C2": {"Vzz_1e21_V_per_m2": 0.93, "asymmetry": 0.71}, "C3": {"Vzz_1e21_V_per_m2": -0.72, "asymmetry": 0.06}, "C4": {"Vzz_1e21_V_per_m2": 0.9, "asymmetry": 0.71}, "C5": {"Vzz_1e21_V_per_m2": 3.48, "asymmetry": 0.24}, "H1": {"Vzz_1e21_V_per_m2": 2.72, "asymmetry": 0.0, "isotope": "2H", "quadrupole_coupling_size_MHz": 0.188, "highest_NQR_line_MHz": 0.141}, "H2": {"Vzz_1e21_V_per_m2": 2.76, "asymmetry": 0.07, "isotope": "2H", "quadrupole_coupling_size_MHz": 0.191, "highest_NQR_line_MHz": 0.147}, "H3": {"Vzz_1e21_V_per_m2": 2.77, "asymmetry": 0.02, "isotope": "2H", "quadrupole_coupling_size_MHz": 0.192, "highest_NQR_line_MHz": 0.145}, "H4": {"Vzz_1e21_V_per_m2": 2.74, "asymmetry": 0.02, "isotope": "2H", "quadrupole_coupling_size_MHz": 0.19, "highest_NQR_line_MHz": 0.143}, "H5": {"Vzz_1e21_V_per_m2": 2.78, "asymmetry": 0.05, "isotope": "2H", "quadrupole_coupling_size_MHz": 0.192, "highest_NQR_line_MHz": 0.146}, "H6": {"Vzz_1e21_V_per_m2": 2.76, "asymmetry": 0.01, "isotope": "2H", "quadrupole_coupling_size_MHz": 0.191, "highest_NQR_line_MHz": 0.144}, "H7": {"Vzz_1e21_V_per_m2": 2.75, "asymmetry": 0.05, "isotope": "2H", "quadrupole_coupling_size_MHz": 0.19, "highest_NQR_line_MHz": 0.145}, "B": {"Vzz_1e21_V_per_m2": -0.038, "asymmetry": 0.18, "Vzz_axis": "towards a neighbouring F", "isotope": "11B", "quadrupole_coupling_size_MHz": 0.037, "highest_NQR_line_MHz": 0.019}, "N": {"Vzz_1e21_V_per_m2": -4.45, "asymmetry": 0.03, "isotope": "14N", "quadrupole_coupling_size_MHz": 2.2, "highest_NQR_line_MHz": 1.67}, "F1": {"Vzz_1e21_V_per_m2": 14.4, "asymmetry": 0.08}, "F2": {"Vzz_1e21_V_per_m2": 14.4, "asymmetry": 0.06}}}, "ground_state": {"method": "r²SCAN+rVV10", "program": "dft", "energy_above_hull_meV_per_atom": 90, "magnetic_order": "none"}, "notes_on_the_results": {"notes": ["By Löwdin's projections, B's p orbital along the axis of Vzz holds 0.52 electrons, and the two across it 0.54 each on average. These counts move charge from anions to cations, so they compare only between sites with like neighbours, and to about 0.03 electron. In our tests an imbalance of under 0.2 electron followed the gradient poorly.", "The remaining notes are on the crystal's structure and ground state.", "Its volume ends 11% smaller than in the measured structure from which it began. The calculation leaves out thermal and zero-point expansion."]}, "run_times": {"this_property": ["r²SCAN+rVV10 single point with electric field gradients (50 atoms, 112 k-points): 13 s on 16 vCPUs (AMD EPYC).", "r²SCAN+rVV10 single point (50 atoms, 112 k-points): 18 s on 16 vCPUs (AMD EPYC).", "Together these used 8.3 vCPU-minutes."]}}